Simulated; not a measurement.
{"series": "Wet etching by water, with no further water molecules: Si–NH₂, with NH₂ or OH on the centre", "what_changes": "the number of OH groups on the centre", "about": "These values are gathered from the members' own records, and the series may have further members that aren't given here. A pair of members is compared in the methods that have both. The methods disagree on it if two put it in opposite orders, each by more than any stated margin, and it's otherwise too close to tell if one is within that margin. Signs are counted likewise. A percentage is null where the mean size is within the margin. Agreement between methods doesn't show that they're right.", "quantities": [{"quantity": "the free-energy barrier at 25 °C, in kJ/mol, as the largest rise from the separate reactants, their complex or an intermediate", "methods_and_checks": ["Each cluster is a free molecule, whose name gives the bond that breaks after a dash, or as atoms 1 and 2 of its SMILES, and one step's rate isn't a film's etch rate. The functionals' values are def2-TZVPD single points by PySCF 2.15.1, in SMD water unless another continuum is named, on B3LYP-D4's structures, which a learned potential proposed, and with B3LYP-D4's vibrations. Any CCSD(T) is Psi4 1.11's DLPNO, with MP2's correction to the basis limit and ωB97M-V's solvation. The separate reactants are the cluster alone, and the etchant with its waters, each at 1 mol/L but for water, which is pure. Every method's barrier is along the path whose top is the lowest found by ωB97M-V, though it may start from a minimum beside that path, and every method's highest free energy is on that same path, which needn't be the lowest by the other methods. These calculations missed their check against measurements. ωB97M-V's barriers are 13 kJ/mol (17%) off on average for molecules in water, and order 49 of 53 clearly different pairs rightly, but its differences are about as far off as the measured ones are large. Against films' etch rates it's 27 kJ/mol (30%) off for Si, Ge and their compounds, and 44 (54%) too low for metals' oxides. It orders only 24 of 35 clear pairs of films rightly, and wrongly makes nitride faster than silica in dilute HF, and Ge slower than Si in H₂O₂."], "members": [{"member": "Si(NH₂)₃–NH₂", "note": "Associative.", "ωB97M-V": 97.3, "PBE0-D3(BJ)": 97.4, "r²SCAN-D4": 93.2, "LC-ωPBE-D3(BJ)": 99.3, "CCSD(T)": 103.4, "ωB97M-V in C-PCM": 108.3}, {"member": "Si(OH)₃–NH₂", "note": "Associative.", "ωB97M-V": 90.2, "PBE0-D3(BJ)": 84.7, "r²SCAN-D4": 77.0, "LC-ωPBE-D3(BJ)": 89.7, "CCSD(T)": 98.0, "ωB97M-V in C-PCM": 97.6}], "agreement": {"margin": 4.0, "all methods": {"on_each_member's_sign": {"agree": 2, "disagree": 0}, "on_each_pair's_order": {"agree": 1, "disagree": 0}}, "PBE0-D3(BJ) against ωB97M-V": {"on_each_member's_sign": {"agree": 2, "disagree": 0}, "on_each_pair's_order": {"agree": 1, "disagree": 0}, "mean_difference": -2.7, "mean_absolute_difference_as_percent_of_the_mean_size": 3.0, "mean_absolute_difference_in_changes_between_members_as_percent_of_their_mean_size": 78.9}, "r²SCAN-D4 against ωB97M-V": {"on_each_member's_sign": {"agree": 2, "disagree": 0}, "on_each_pair's_order": {"agree": 1, "disagree": 0}, "mean_difference": -8.65, "mean_absolute_difference_as_percent_of_the_mean_size": 9.2, "mean_absolute_difference_in_changes_between_members_as_percent_of_their_mean_size": 128.2}, "LC-ωPBE-D3(BJ) against ωB97M-V": {"on_each_member's_sign": {"agree": 2, "disagree": 0}, "on_each_pair's_order": {"agree": 1, "disagree": 0}, "mean_difference": 0.75, "mean_absolute_difference_as_percent_of_the_mean_size": 1.3, "mean_absolute_difference_in_changes_between_members_as_percent_of_their_mean_size": 35.2}, "CCSD(T) against ωB97M-V": {"on_each_member's_sign": {"agree": 2, "disagree": 0}, "on_each_pair's_order": {"agree": 1, "disagree": 0}, "mean_difference": 6.95, "mean_absolute_difference_as_percent_of_the_mean_size": 7.4, "mean_absolute_difference_in_changes_between_members_as_percent_of_their_mean_size": 23.9}, "ωB97M-V in C-PCM against ωB97M-V": {"on_each_member's_sign": {"agree": 2, "disagree": 0}, "on_each_pair's_order": {"agree": 1, "disagree": 0}, "mean_difference": 9.2, "mean_absolute_difference_as_percent_of_the_mean_size": 9.8, "mean_absolute_difference_in_changes_between_members_as_percent_of_their_mean_size": 50.7}}}, {"quantity": "the path's highest free energy above the separate reactants at 25 °C, in kJ/mol", "methods_and_checks": ["Each cluster is a free molecule, whose name gives the bond that breaks after a dash, or as atoms 1 and 2 of its SMILES, and one step's rate isn't a film's etch rate. The functionals' values are def2-TZVPD single points by PySCF 2.15.1, in SMD water unless another continuum is named, on B3LYP-D4's structures, which a learned potential proposed, and with B3LYP-D4's vibrations. Any CCSD(T) is Psi4 1.11's DLPNO, with MP2's correction to the basis limit and ωB97M-V's solvation. The separate reactants are the cluster alone, and the etchant with its waters, each at 1 mol/L but for water, which is pure. Every method's barrier is along the path whose top is the lowest found by ωB97M-V, though it may start from a minimum beside that path, and every method's highest free energy is on that same path, which needn't be the lowest by the other methods. These calculations missed their check against measurements. ωB97M-V's barriers are 13 kJ/mol (17%) off on average for molecules in water, and order 49 of 53 clearly different pairs rightly, but its differences are about as far off as the measured ones are large. Against films' etch rates it's 27 kJ/mol (30%) off for Si, Ge and their compounds, and 44 (54%) too low for metals' oxides. It orders only 24 of 35 clear pairs of films rightly, and wrongly makes nitride faster than silica in dilute HF, and Ge slower than Si in H₂O₂."], "members": [{"member": "Si(NH₂)₃–NH₂", "ωB97M-V": 97.3, "PBE0-D3(BJ)": 97.4, "r²SCAN-D4": 93.2, "LC-ωPBE-D3(BJ)": 99.3, "CCSD(T)": 103.4, "ωB97M-V in C-PCM": 108.3}, {"member": "Si(OH)₃–NH₂", "ωB97M-V": 90.2, "PBE0-D3(BJ)": 84.7, "r²SCAN-D4": 77.0, "LC-ωPBE-D3(BJ)": 89.7, "CCSD(T)": 98.0, "ωB97M-V in C-PCM": 97.6}], "agreement": {"margin": 4.0, "all methods": {"on_each_member's_sign": {"agree": 2, "disagree": 0}, "on_each_pair's_order": {"agree": 1, "disagree": 0}}, "PBE0-D3(BJ) against ωB97M-V": {"on_each_member's_sign": {"agree": 2, "disagree": 0}, "on_each_pair's_order": {"agree": 1, "disagree": 0}, "mean_difference": -2.7, "mean_absolute_difference_as_percent_of_the_mean_size": 3.0, "mean_absolute_difference_in_changes_between_members_as_percent_of_their_mean_size": 78.9}, "r²SCAN-D4 against ωB97M-V": {"on_each_member's_sign": {"agree": 2, "disagree": 0}, "on_each_pair's_order": {"agree": 1, "disagree": 0}, "mean_difference": -8.65, "mean_absolute_difference_as_percent_of_the_mean_size": 9.2, "mean_absolute_difference_in_changes_between_members_as_percent_of_their_mean_size": 128.2}, "LC-ωPBE-D3(BJ) against ωB97M-V": {"on_each_member's_sign": {"agree": 2, "disagree": 0}, "on_each_pair's_order": {"agree": 1, "disagree": 0}, "mean_difference": 0.75, "mean_absolute_difference_as_percent_of_the_mean_size": 1.3, "mean_absolute_difference_in_changes_between_members_as_percent_of_their_mean_size": 35.2}, "CCSD(T) against ωB97M-V": {"on_each_member's_sign": {"agree": 2, "disagree": 0}, "on_each_pair's_order": {"agree": 1, "disagree": 0}, "mean_difference": 6.95, "mean_absolute_difference_as_percent_of_the_mean_size": 7.4, "mean_absolute_difference_in_changes_between_members_as_percent_of_their_mean_size": 23.9}, "ωB97M-V in C-PCM against ωB97M-V": {"on_each_member's_sign": {"agree": 2, "disagree": 0}, "on_each_pair's_order": {"agree": 1, "disagree": 0}, "mean_difference": 9.2, "mean_absolute_difference_as_percent_of_the_mean_size": 9.8, "mean_absolute_difference_in_changes_between_members_as_percent_of_their_mean_size": 50.7}}}, {"quantity": "the free energy of the whole reaction with the neutral reagent, between separate molecules with no explicit water at 25 °C, in kJ/mol", "methods_and_checks": ["Each cluster is a free molecule, whose name gives the bond that breaks after a dash, or as atoms 1 and 2 of its SMILES, and one step's rate isn't a film's etch rate. The functionals' values are def2-TZVPD single points by PySCF 2.15.1, in SMD water unless another continuum is named, on B3LYP-D4's structures, which a learned potential proposed, and with B3LYP-D4's vibrations. Any CCSD(T) is Psi4 1.11's DLPNO, with MP2's correction to the basis limit and ωB97M-V's solvation. The separate reactants are the cluster alone, and the etchant with its waters, each at 1 mol/L but for water, which is pure.", "Against eight measured equilibria, ωB97M-V's net reactions are 28 kJ/mol (109%) too favourable for the four in which HF replaces a borate's OH, and 6 (47%) off on average for the rest."], "members": [{"member": "Si(NH₂)₃–NH₂", "ωB97M-V": -51.2, "PBE0-D3(BJ)": -48.8, "r²SCAN-D4": -53.6, "LC-ωPBE-D3(BJ)": -48.7, "CCSD(T)": -50.5, "ωB97M-V in C-PCM": -54.9}, {"member": "Si(OH)₃–NH₂", "ωB97M-V": -44.4, "PBE0-D3(BJ)": -42.2, "r²SCAN-D4": -47.3, "LC-ωPBE-D3(BJ)": -41.1, "CCSD(T)": -44.9, "ωB97M-V in C-PCM": -50.0}], "agreement": {"margin": 4.0, "all methods": {"on_each_member's_sign": {"agree": 2, "disagree": 0}, "on_each_pair's_order": {"agree": 1, "disagree": 0}}, "PBE0-D3(BJ) against ωB97M-V": {"on_each_member's_sign": {"agree": 2, "disagree": 0}, "on_each_pair's_order": {"agree": 1, "disagree": 0}, "mean_difference": 2.3, "mean_absolute_difference_as_percent_of_the_mean_size": 4.8, "mean_absolute_difference_in_changes_between_members_as_percent_of_their_mean_size": 2.9}, "r²SCAN-D4 against ωB97M-V": {"on_each_member's_sign": {"agree": 2, "disagree": 0}, "on_each_pair's_order": {"agree": 1, "disagree": 0}, "mean_difference": -2.65, "mean_absolute_difference_as_percent_of_the_mean_size": 5.5, "mean_absolute_difference_in_changes_between_members_as_percent_of_their_mean_size": 7.4}, "LC-ωPBE-D3(BJ) against ωB97M-V": {"on_each_member's_sign": {"agree": 2, "disagree": 0}, "on_each_pair's_order": {"agree": 1, "disagree": 0}, "mean_difference": 2.9, "mean_absolute_difference_as_percent_of_the_mean_size": 6.1, "mean_absolute_difference_in_changes_between_members_as_percent_of_their_mean_size": 11.8}, "CCSD(T) against ωB97M-V": {"on_each_member's_sign": {"agree": 2, "disagree": 0}, "on_each_pair's_order": {"agree": 1, "disagree": 0}, "mean_difference": 0.1, "mean_absolute_difference_as_percent_of_the_mean_size": 1.3, "mean_absolute_difference_in_changes_between_members_as_percent_of_their_mean_size": 17.6}, "ωB97M-V in C-PCM against ωB97M-V": {"on_each_member's_sign": {"agree": 2, "disagree": 0}, "on_each_pair's_order": {"agree": 1, "disagree": 0}, "mean_difference": -4.65, "mean_absolute_difference_as_percent_of_the_mean_size": 9.7, "mean_absolute_difference_in_changes_between_members_as_percent_of_their_mean_size": 27.9}}}]}